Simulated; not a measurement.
{"formula": "KCdMnCl6", "space_group": "C2/c", "property": "electric field gradients and quadrupole couplings", "method": {"name": "r²SCAN+U+rVV10 (U = 1.7 eV on Mn)", "program": "dft", "known_error": "In our tests on 74 crystals, none a known magnet or with a U, 83 quadrupole couplings lay typically 10% from the measured ones, but small ones can be far off, and in four salts with nearly degenerate d orbitals Fe's Mössbauer splittings were mostly 1.6 to 3 times too large."}, "notes": ["The gradients are for atoms at rest. Vzz is the tensor's principal value of largest size. A coupling is the size of eQVzz/h, for the isotope's tabulated quadrupole moment Q (Stone, IAEA, INDC(NDS)-0833, 2021). A site's number counts its element's sites in the structure's order.", "The gradients are those of the magnetic state, whose order, uneven filling of the orbitals or slight distortion can give a site a gradient or an asymmetry that the structure's symmetry forbids. Where it makes a site's atoms differ, the largest is given. An NQR line leaves out the hyperfine field of that order, which would split it.", "The remaining notes are on the crystal's structure and ground state.", "In our tests on five chlorides and bromides, the gap in r²SCAN with a U was up to 1.5 eV too narrow.", "r²SCAN+U+rVV10 can choose the wrong magnetic order, or give one to a crystal that really has none."], "caution": "The crystal's structure or ground state is in some doubt; see the notes after the results.", "values": {"sites": {"K": {"Vzz_1e21_V_per_m2": -1.18, "asymmetry": 0.37, "isotope": "39K", "quadrupole_coupling_size_MHz": 1.72, "highest_NQR_line_MHz": 0.881}, "Cd": {"Vzz_1e21_V_per_m2": 6.36, "asymmetry": 0.68}, "Mn": {"Vzz_1e21_V_per_m2": -3.82, "asymmetry": 0.08, "isotope": "55Mn", "quadrupole_coupling_size_MHz": 30.5, "highest_NQR_line_MHz": 9.13}, "Cl1": {"Vzz_1e21_V_per_m2": 14.1, "asymmetry": 0.57, "Vzz_axis": "towards a neighbouring Mn", "isotope": "35Cl", "quadrupole_coupling_size_MHz": 27.8, "highest_NQR_line_MHz": 14.6}, "Cl2": {"Vzz_1e21_V_per_m2": 13.8, "asymmetry": 0.69, "Vzz_axis": "towards a neighbouring Mn", "isotope": "35Cl", "quadrupole_coupling_size_MHz": 27.3, "highest_NQR_line_MHz": 14.7}, "Cl3": {"Vzz_1e21_V_per_m2": -7.87, "asymmetry": 0.65, "Vzz_axis": "at 89° to its shortest bond (to Cd)", "isotope": "35Cl", "quadrupole_coupling_size_MHz": 15.5, "highest_NQR_line_MHz": 8.31}}}, "structure": {"cell": {"a": 6.814, "b": 10.886, "c": 13.305, "beta": 93.53}, "sites": [["K", "4a", 0, 0, 0], ["Cd", "4e", 0, 0.3178, 0.25], ["Mn", "4e", 0, 0.6673, 0.25], ["Cl", "8f", 0.1301, 0.4866, 0.8547], ["Cl", "8f", 0.1676, 0.1876, 0.8507], ["Cl", "8f", 0.2059, 0.1787, 0.3651]], "relaxed_in": "r²SCAN+U+rVV10 (U = 1.7 eV on Mn)", "starting_structure": "a calculated one from the Alexandria database"}, "ground_state": {"method": "r²SCAN+U+rVV10", "program": "dft", "energy_above_hull_meV_per_atom": 42, "magnetic_order": "ferromagnetic", "kind_of_order_is_decided_in_this_method": false}, "notes_on_the_results": {"notes": ["By Löwdin's projections, Cl1's p orbital along the axis of Vzz holds 1.69 electrons, and the two across it 1.93 each on average; Cl2's p orbital along the axis of Vzz holds 1.70 electrons, and the two across it 1.93 each on average; Cl3's p orbital along the axis of Vzz holds 1.97 electrons, and the two across it 1.86 each on average. These counts move charge from anions to cations, so they compare only between sites with like neighbours, and to about 0.03 electron. In our tests such counts followed large changes of a gradient, but not always those of about 10%.", "The remaining notes are on the crystal's structure and ground state.", "The crystal's relaxation began in space group P-31c with 18 atoms in the primitive cell, and didn't keep that symmetry.", "The magnetic order is undecided, since the lowest states are too close to rank with confidence.", "The gap depends on the order: in r²SCAN+U+rVV10 and on the same k-points, another state, with opposed spins and no net moment, has a gap that is 0.06 eV wider.", "The electrons with a U may settle in several states, and this is the lowest that a search found in this cell."]}, "run_times": {"this_property": ["r²SCAN+U+rVV10 single point with electric field gradients (18 atoms, 96 k-points, spin-polarised): 76 s on 16 vCPUs (Intel Xeon).", "r²SCAN+U+rVV10 single point (18 atoms, 96 k-points, spin-polarised): 2.4 min on 16 vCPUs (Intel Xeon).", "Together these used 58 vCPU-minutes."]}}